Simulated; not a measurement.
{"formula": "SrScHfPt2", "space_group": "I-4m2", "property": "relaxed structure and formation energy", "method": {"name": "r²SCAN", "program": "dft", "known_error": "On alloys and other crystals with few anions or none in our tests, it missed measured formation enthalpies by 0.05 eV per atom and volumes by 1.5% on average. Its competing phases and elements may have used any of our builds. Put on one zero, their energies agreed within 0.13 meV per atom in nine of ten, but about one magnetic run in fifty ended in another state."}, "notes": ["A learned potential took the relaxation's first steps, and DFT finished it. No distortion of lower symmetry was looked for, except any that an order of spins or orbitals brings, so the crystal may be unstable against one.", "The values with spin–orbit coupling rest on a further run, with no atom moved. All the others leave it out.", "The hull is built from a list of measured and predicted phases of these elements, in the same method. Most of those were relaxed by a learned potential and then loosely by DFT, which in a few left the potential's cell as it was.", "In our tests the cohesive energies of 22 transition metals missed by 0.4 eV per atom on average, and a compound carries its elements' errors in proportion.", "The states at the Fermi level are averaged over about 0.1 eV.", "Our list of phases has no other structure of this formula, so none was compared."], "structure": {"cell": {"a": 4.573, "c": 11.154}, "sites": [["Sr", "2a", 0, 0, 0], ["Sc", "2c", 0, 0.5, 0.25], ["Hf", "2d", 0, 0.5, 0.75], ["Pt", "4e", 0, 0, 0.3788]], "relaxed_in": "r²SCAN", "before_relaxation": {"source": "a calculated one from the Alexandria database", "space_group": "I-4m2", "cell": {"a": 4.585, "c": 11.252}, "sites": [["Sr", "2a", 0, 0, 0], ["Sc", "2c", 0, 0.5, 0.25], ["Hf", "2d", 0, 0.5, 0.75], ["Pt", "4e", 0, 0, 0.3779]]}}, "values": {"formation_energy_eV_per_atom": -0.981, "energy_above_hull_meV_per_atom": 49, "cohesive_energy_eV_per_atom": 5.69, "band_gap_eV": 0.0, "states_at_fermi_level_per_eV_per_atom": 0.96, "unenhanced_sommerfeld_coefficient_mJ_per_K2_per_mol_of_atoms": 2.26, "density_g_per_cm3": 9.98, "volume_Å3_per_atom": 23.33, "magnetic_order": "none", "formation_energy_with_spin_orbit_eV_per_atom": -0.977, "band_gap_with_spin_orbit_eV": 0.0, "states_at_fermi_level_with_spin_orbit_per_eV_per_atom": 0.91, "dimensions_of_bonding": 3, "is_polar": false, "nearest_neighbours_Å": {"Hf–Pt": 2.7, "Sc–Pt": 2.7, "Sr–Pt": 3.5}, "neighbours": {"Sr": "8 Pt at 3.50 Å, 4 Sc at 3.61 Å and 4 Hf at 3.61 Å", "Sc": "4 Pt at 2.70 Å, 4 Hf at 3.23 Å and 4 Sr at 3.61 Å [distorted cuboctahedron]", "Hf": "4 Pt at 2.70 Å, 4 Sc at 3.23 Å and 4 Sr at 3.61 Å [distorted cuboctahedron]", "Pt": "2 Sc at 2.70 Å, 2 Hf at 2.70 Å, 1 Pt at 2.70 Å and 4 Sr at 3.50 Å"}, "lowest_mixture_of_other_formulas": [{"formula": "HfPt", "space_group": "Cmcm", "share_of_atoms": 0.267, "formation_energy_eV_per_atom": -1.221, "structure_is_from": "the Materials Project"}, {"formula": "ScPt", "space_group": "Cmcm", "share_of_atoms": 0.267, "formation_energy_eV_per_atom": -1.32, "structure_is_from": "OQMD"}, {"formula": "Sr3Pt", "space_group": "P6_322", "share_of_atoms": 0.267, "formation_energy_eV_per_atom": -0.571, "structure_is_from": "OQMD"}, {"formula": "ScHfPt", "space_group": "Pnma", "share_of_atoms": 0.2, "formation_energy_eV_per_atom": -1.0, "structure_is_by_analogy": true}], "energy_above_that_mixture_meV_per_atom": 49}, "notes_on_the_results": {"notes": ["The formation energy is relative to fcc Sr (ferromagnetic in r²SCAN, unlike the real metal; the moments lower that metal by about 8 meV per Sr atom), hcp Sc (ferromagnetic in r²SCAN, unlike the real metal; the moments lower that metal by about 40 meV per Sc atom), hcp Hf and fcc Pt.", "The ScPt in the mixture lies 15 meV per atom below a measured form, which is in space group Pm-3m (COD 1523662).", "No lower state came from starting with parallel or opposed spins."]}, "run_times": {"relaxation_and_ground_state": ["The learned potential PET-MAD, first guess at the structure, which DFT may not use (5 atoms): 11 s on 4 vCPUs (Intel Xeon).", "r²SCAN single point, 14 runs: from 8 s (5 atoms, 256 k-points, light settings) to 33 s (10 atoms, 128 k-points, spin-polarised, light settings) on 4 vCPUs, summing to 3.9 min.", "r²SCAN single point (10 atoms, 128 k-points, spin-polarised, light settings): 16 s on 16 vCPUs (AMD EPYC).", "r²SCAN relaxation (5 atoms, 400 k-points, 5 steps): 21 s on 4 vCPUs (Intel Xeon).", "r²SCAN single point with band energies (5 atoms, 400 k-points, bands at 172 k-points): 30 s on 4 vCPUs (AMD EPYC).", "r²SCAN single point with density of states (5 atoms, 147 k-points, 1,176-point k-mesh for the density of states): 16 s on 4 vCPUs (Intel Xeon).", "r²SCAN+SOC single point with density of states (5 atoms, 147 k-points, 1,176-point k-mesh for the density of states): 19 s on 16 vCPUs (AMD EPYC).", "Together these used 30 vCPU-minutes."]}}